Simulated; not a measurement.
{"material": "amorphous C₅₈H₄₂ at 2.461 g/cm³", "family": "covalent amorphous films", "design": {"base": "C", "second": "H", "second_percent": 42, "third": null, "third_percent": 0, "fourth": null, "fourth_percent": 0, "packing": 100}, "nominal_atomic_percent": {"C": 58.0, "H": 42.0}, "method": "One cell of this glass, which learned potentials quenched from the melt and DFT then relaxed. One cell's values scatter about the glass's. Springs hindered gas molecules from forming while it was hot, and where there is Si they also hinder any O from bonding to C or H. The density is an input. So fast a quench leaves far more dangling bonds than a real film has, and the composition may really crystallise or unmix. VASP then calculated the cells in r²SCAN+rVV10 at one k-point, without spin. A learned potential proposes how the ions follow a strain or a field, and directions in which it slides are pinned. That can leave one cell's modulus a fifth too high. The moduli are Voigt's averages, an upper bound. Neighbours are counted within 0.4 Å of the sum of their covalent radii but not across four-membered rings, and their means are over the atoms other than hydrogen. The mean bond length averages each kind of bond's median, and leaves out bonds to hydrogen. The formation energy is from the elements' crystals and molecules, with no correction. The electrons' responses are plain r²SCAN's. The spectrum is of independent electrons on a finer mesh, with the empty bands raised by HSE06's shift. The index is at 633 nm, from ε∞ in a finite field, with that spectrum's dispersion.", "check_against_measurements": {"summary": "Against measurements on deposited films, at their measured densities, this method's mean error, and its root-mean-square error in a change, were: Young's modulus 15% high and 31% (9 cases, and 4 with no value); index 31% high and 76% (10 cases, and 7 with no value); dielectric constant κ 4% low and 23% (13 cases, and 1 with no value). Over amorphous materials of all sorts, they were 1% high and 2% for 50 bond lengths, and 1% high and 13% for 53 coordination numbers. The index did no better than predicting no change. No formation energy or thermal conductivity was compared.", "properties": {"Young's modulus": {"bar": "missed, with an error in a change of 31%, against a bar of 22% and 143% for predicting no change", "least_change_taken_as_resolved": "37%"}, "dielectric constant κ": {"bar": "missed, with an error in a change of 23%, against a bar of 15% and 40% for predicting no change", "least_change_taken_as_resolved": "27%"}, "mean bond length": {"bar": "missed, with an error in a change of 2.7% among films, against a bar of 2% and 22% for predicting no change", "least_change_taken_as_resolved": "4%"}, "mean coordination number": {"bar": "missed, with an error in a change of 13% (15% among films), against a bar of 10% and 69% for predicting no change", "least_change_taken_as_resolved": "17%"}}, "failed": {"refractive index": "an error in a change of 76%, against a bar of 3.5% and 18% for predicting no change"}}, "atoms_in_the_cell": {"C": 83, "H": 60}, "density_g_per_cm3": 2.461, "youngs_modulus_gpa": 361.88, "mean_coordination": 3.735, "mean_bond_length_angstrom": 1.491, "formation_energy_ev_per_atom": 0.241, "pressure_gpa": 30.926, "bulk_modulus_gpa": 259.097, "shear_modulus_gpa": 142.785, "hse06_gap_between_levels_at_gamma_ev": 0.53, "failures": ["It gave no response to a field. Its gap in r²SCAN is under 0.25 eV, which is too narrow for a finite field."], "structure_from_the_learned_potential": {"cubic_cell_side_angstrom": 8.936, "positions_angstrom": {"C": [[6.424, 4.181, 8.894], [8.151, 8.218, 8.918], [1.095, 1.053, 7.014], [8.538, 8.621, 1.337], [1.829, 6.561, 0.085], [0.251, 2.968, 4.1], [3.36, 1.629, 6.266], [8.371, 5.835, 0.427], [2.404, 1.707, 7.187], [0.417, 7.521, 1.972], [4.866, 4.446, 3.274], [7.853, 4.397, 0.226], [8.324, 3.408, 1.274], [1.774, 5.048, 8.872], [3.445, 1.439, 2.745], [8.45, 8.863, 5.447], [6.559, 2.098, 4.865], [8.509, 2.046, 0.659], [5.499, 8.263, 2.559], [3.13, 4.45, 1.661], [2.535, 2.399, 8.472], [5.475, 0.266, 3.734], [5.939, 0.37, 8.014], [3.342, 7.432, 4.48], [2.684, 2.685, 3.241], [0.882, 0.409, 5.731], [2.485, 8.588, 1.168], [6.015, 4.393, 2.245], [6.638, 1.238, 3.643], [1.426, 0.264, 3.359], [7.223, 3.385, 2.434], [3.628, 6.006, 4.55], [4.835, 2.804, 7.734], [8.689, 6.189, 1.88], [2.806, 4.62, 7.911], [3.429, 7.85, 3.181], [3.285, 8.312, 5.505], [1.348, 5.0, 4.877], [6.041, 6.216, 4.292], [0.073, 1.055, 1.486], [1.521, 5.658, 6.2], [0.788, 1.344, 2.589], [7.058, 7.151, 6.745], [0.804, 3.604, 1.767], [6.355, 6.894, 8.04], [1.776, 0.601, 4.748], [7.367, 6.932, 0.163], [4.515, 7.085, 2.564], [1.183, 2.718, 2.893], [3.63, 3.456, 8.404], [4.132, 3.929, 0.741], [1.758, 4.31, 1.17], [5.477, 4.17, 0.931], [7.487, 0.309, 8.058], [8.866, 2.027, 7.028], [5.168, 1.538, 8.578], [8.021, 6.015, 6.522], [7.896, 3.714, 3.745], [3.966, 5.441, 5.872], [6.03, 0.326, 6.489], [2.868, 7.959, 6.824], [7.436, 8.621, 6.589], [5.951, 3.792, 7.609], [0.284, 3.4, 6.609], [5.821, 1.607, 5.932], [0.967, 3.567, 5.264], [6.968, 3.377, 4.799], [1.756, 7.306, 1.319], [0.475, 6.015, 6.985], [0.644, 5.948, 8.435], [0.68, 7.906, 3.399], [8.008, 1.744, 8.252], [3.236, 0.78, 5.087], [4.256, 1.162, 3.955], [8.435, 7.862, 4.319], [2.739, 0.088, 2.574], [2.555, 5.147, 3.919], [4.792, 5.925, 3.596], [5.381, 7.969, 8.379], [6.484, 2.076, 2.438], [4.624, 2.341, 6.359], [3.341, 4.054, 3.066], [2.79, 5.215, 6.714]], "H": [[0.918, 3.848, 7.345], [5.234, 3.974, 4.176], [8.428, 6.867, 4.698], [7.753, 6.231, 2.407], [3.426, 8.446, 0.654], [6.061, 7.236, 4.589], [0.119, 7.961, 8.371], [3.302, 5.524, 1.628], [1.566, 2.793, 8.71], [4.637, 2.133, 4.221], [8.868, 1.99, 4.406], [4.65, 6.105, 6.401], [5.623, 1.872, 0.547], [1.803, 7.777, 6.822], [7.135, 2.35, 8.155], [3.082, 8.702, 7.566], [6.793, 7.001, 1.075], [6.287, 7.012, 6.029], [5.245, 8.556, 6.147], [2.699, 2.57, 4.306], [8.304, 3.944, 6.573], [6.785, 1.479, 1.588], [8.029, 0.812, 5.002], [8.169, 1.748, 6.265], [6.76, 4.065, 5.577], [6.723, 3.344, 7.008], [2.568, 6.946, 8.378], [5.817, 5.96, 8.034], [0.379, 5.493, 2.399], [5.138, 7.88, 0.477], [3.305, 7.022, 7.091], [6.423, 5.389, 2.209], [6.917, 6.053, 3.699], [4.021, 1.653, 1.857], [7.533, 5.228, 7.08], [7.991, 5.655, 5.509], [4.398, 6.731, 1.542], [0.515, 5.438, 4.35], [0.958, 0.372, 7.852], [6.502, 7.879, 2.459], [7.616, 8.662, 1.9], [6.125, 5.578, 5.147], [2.72, 1.73, 0.362], [1.906, 3.064, 5.425], [5.574, 4.62, 7.022], [4.482, 7.82, 7.84], [5.314, 8.861, 1.678], [1.373, 7.201, 3.83], [8.356, 4.089, 8.266], [4.546, 3.176, 5.679], [1.884, 0.34, 0.598], [8.101, 4.772, 3.725], [2.308, 6.768, 2.089], [5.593, 8.613, 4.617], [7.583, 0.745, 3.511], [4.52, 4.544, 5.696], [4.225, 1.11, 8.879], [2.123, 5.744, 3.135], [5.445, 2.308, 2.304], [7.527, 7.973, 3.766]]}}, "structure_relaxed_by_dft": {"cubic_cell_side_angstrom": 8.936, "positions_angstrom": {"C": [[6.432, 4.196, 8.899], [8.14, 8.218, 0.007], [1.113, 1.047, 7.022], [8.516, 8.627, 1.358], [1.807, 6.565, 0.103], [0.267, 2.962, 4.107], [3.36, 1.641, 6.268], [8.352, 5.843, 0.425], [2.425, 1.691, 7.207], [0.4, 7.533, 1.982], [4.869, 4.427, 3.281], [7.862, 4.402, 0.225], [8.327, 3.424, 1.289], [1.776, 5.065, 8.883], [3.458, 1.434, 2.756], [8.486, 8.881, 5.446], [6.561, 2.088, 4.806], [8.519, 2.068, 0.66], [5.507, 8.224, 2.551], [3.137, 4.408, 1.675], [2.54, 2.407, 8.481], [5.496, 0.253, 3.715], [5.94, 0.4, 8.019], [3.341, 7.426, 4.497], [2.687, 2.672, 3.253], [0.93, 0.395, 5.726], [2.499, 8.588, 1.184], [6.024, 4.394, 2.255], [6.641, 1.234, 3.596], [1.435, 0.262, 3.364], [7.231, 3.385, 2.424], [3.65, 5.995, 4.55], [4.837, 2.82, 7.722], [8.67, 6.206, 1.881], [2.799, 4.638, 7.904], [3.421, 7.845, 3.225], [3.548, 8.309, 5.629], [1.349, 5.011, 4.878], [6.049, 6.192, 4.29], [0.079, 1.067, 1.489], [1.509, 5.694, 6.193], [0.79, 1.342, 2.595], [7.05, 7.196, 6.727], [0.806, 3.61, 1.782], [6.341, 6.925, 8.008], [1.814, 0.574, 4.747], [7.338, 6.94, 0.155], [4.496, 7.063, 2.56], [1.199, 2.72, 2.894], [3.631, 3.478, 8.396], [4.15, 3.913, 0.752], [1.77, 4.294, 1.17], [5.486, 4.206, 0.929], [7.513, 0.323, 8.092], [8.899, 2.034, 7.032], [5.148, 1.557, 8.583], [7.986, 6.014, 6.515], [7.916, 3.7, 3.742], [3.974, 5.441, 5.877], [6.22, 0.521, 6.577], [2.856, 7.967, 6.869], [7.486, 8.665, 6.604], [5.956, 3.802, 7.605], [0.31, 3.417, 6.613], [5.824, 1.589, 5.922], [0.984, 3.579, 5.264], [7.003, 3.334, 4.805], [1.746, 7.318, 1.341], [0.45, 6.014, 6.978], [0.628, 5.96, 8.434], [0.67, 7.904, 3.402], [8.023, 1.753, 8.25], [3.257, 0.756, 5.11], [4.273, 1.145, 3.966], [8.434, 7.869, 4.329], [2.748, 0.101, 2.584], [2.563, 5.143, 3.923], [4.796, 5.907, 3.594], [5.364, 7.993, 8.333], [6.489, 2.079, 2.397], [4.619, 2.346, 6.359], [3.347, 4.037, 3.081], [2.78, 5.243, 6.713]], "H": [[0.953, 3.869, 7.341], [5.225, 3.978, 4.195], [8.408, 6.877, 4.719], [7.736, 6.248, 2.413], [3.438, 8.423, 0.672], [6.089, 7.218, 4.553], [0.114, 7.967, 8.401], [3.299, 5.484, 1.625], [1.569, 2.809, 8.699], [4.667, 2.112, 4.229], [8.888, 1.992, 4.437], [4.648, 6.117, 6.405], [5.588, 1.896, 0.559], [1.811, 7.787, 6.717], [7.149, 2.346, 8.124], [3.008, 8.693, 7.648], [6.74, 6.984, 1.056], [6.287, 7.106, 5.994], [4.623, 8.236, 5.861], [2.68, 2.53, 4.314], [8.325, 3.955, 6.582], [6.792, 1.485, 1.545], [8.061, 0.82, 4.984], [8.203, 1.766, 6.266], [6.793, 4.018, 5.589], [6.739, 3.357, 7.02], [2.525, 6.978, 8.393], [5.801, 5.995, 7.975], [0.363, 5.501, 2.393], [5.068, 7.88, 0.421], [3.281, 7.04, 7.176], [6.438, 5.388, 2.243], [6.922, 5.997, 3.705], [4.031, 1.666, 1.864], [7.487, 5.25, 7.093], [7.948, 5.635, 5.507], [4.371, 6.712, 1.53], [0.513, 5.454, 4.35], [0.967, 0.355, 7.85], [6.495, 7.795, 2.494], [7.592, 8.676, 1.922], [6.117, 5.571, 5.162], [2.719, 1.76, 0.393], [1.924, 3.077, 5.428], [5.595, 4.641, 7.023], [4.492, 7.858, 7.748], [5.375, 8.817, 1.651], [1.362, 7.192, 3.817], [8.366, 4.084, 8.271], [4.545, 3.167, 5.656], [1.917, 0.346, 0.596], [8.117, 4.761, 3.734], [2.283, 6.751, 2.093], [5.673, 8.645, 4.624], [7.597, 0.751, 3.464], [4.527, 4.536, 5.727], [4.2, 1.12, 8.858], [2.138, 5.735, 3.131], [5.446, 2.307, 2.278], [7.518, 7.998, 3.788]]}}, "run_times": ["melt and quenches on learned NEPs in LAMMPS, and an anneal on PET-MAD-S 1.6, 6 runs (142 to 143 atoms): 6,024 to 6,306 s each on 4 vCPUs (Intel Xeon).", "r²SCAN+rVV10 relaxation in VASP, 6 runs (142 to 143 atoms): 471 to 1,743 s each on 16 vCPUs (AMD EPYC, Intel Xeon).", "a step, with no result, 4 runs: 52 to 268 s each on 16 vCPUs (Intel Xeon).", "r²SCAN+rVV10 elastic constants in VASP, 6 runs (142 to 143 atoms): 615 to 1,485 s each on 16 vCPUs (AMD EPYC, Intel Xeon).", "HSE06 levels in VASP, 4 runs (143 atoms): 356 to 544 s each on 16 vCPUs (AMD EPYC, Intel Xeon).", "r²SCAN optical spectrum in VASP, 4 runs (143 atoms): 432 to 1,218 s each on 16 vCPUs (AMD EPYC, Intel Xeon)."]}